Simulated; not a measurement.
{"formula": "TlMnRuO6", "space_group": "P312", "property": "refractive index and optical absorption", "method": {"name": "r²SCAN by independent particles, moved to HSE06's gap, without excitons, local fields, phonons or spin–orbit coupling", "program": "dft", "known_error": "We have no test on magnets, and in our tests on 54 other crystals with direct gaps over 1.2 eV, it missed the refractive index measured below the gap by 3% on average."}, "notes": ["Spin–orbit coupling, which is left out, may change the gap and this spectrum.", "The onsets share the error of HSE06's gap. In our tests on 44 magnetic insulators of 3d metals, HSE06 missed the measured gap, mostly an edge of absorption, by 0.7 eV on average, and was usually too wide.", "The remaining notes are on the crystal's structure and ground state.", "The magnetic orders were compared without spin–orbit coupling, which is strong on Ru, and can change which is lowest.", "r²SCAN can choose the wrong magnetic order, or give one to a crystal that really has none."], "caution": "Some of these results are doubtful; see the notes after them.", "values": {"refractive_index_at_long_wavelengths": 2.83, "electronic_permittivity": 8.0, "refractive_index_at_589_nm": 3.52, "refractive_index_at_589_nm_by_polarisation": {"across c": 3.64, "along c": 3.27}, "birefringence_at_long_wavelengths": 0.255, "birefringence_at_589_nm": 0.566, "abbe_number": null, "onset_of_direct_absorption_at_1_per_μm_eV": 2.18, "onset_above_band_gap_eV": 0.18, "onset_of_direct_absorption_at_10_per_μm_eV": 2.22, "direct_absorption_at_589_nm_per_μm": 0, "efficiency_of_an_ideal_solar_cell_0.5_μm_thick_by_direct_absorption_percent": 17.2}, "structure": {"cell": {"a": 5.04, "c": 4.729}, "sites": [["Tl", "1a", 0, 0, 0], ["Mn", "1d", "1/3", "2/3", 0.5], ["Ru", "1f", "2/3", "1/3", 0.5], ["O", "6l", 0.0074, 0.3721, 0.2786]], "relaxed_in": "r²SCAN", "starting_structure": "a calculated one from the Alexandria database"}, "ground_state": {"method": "r²SCAN", "program": "dft", "energy_above_hull_meV_per_atom": 0, "magnetic_order": "antiferromagnetic"}, "notes_on_the_results": {"notes": ["Every transition is moved up by 1.17 eV, which makes the least direct gap 2.18 eV, as in HSE06. The band gap in HSE06 is 2.00 eV, and without phonons nothing is absorbed between the two.", "The transition across r²SCAN's least direct gap is weak: its Kane energy 2|p|²/m is 0.15 eV, as a mean over polarisations (0.22 across c and 0.00 along c). The first transition at that point whose mean Kane energy is 1 eV or more lies 1.23 eV higher. But absorption is strong just above that gap, so the transition across the least direct gap doesn't describe the edge.", "The polarisations' onsets lie close together: their spread, from where one reaches 1 per μm to where all do, is 0.04 eV.", "Up to 9 eV, the mean ε₂, smoothed by 0.1 eV, has peaks of 7.1 at 2.8 eV, 7.8 at 3.6 eV, 7.1 at 5.7 eV and 7.2 at 7.4 eV.", "The mean index rises by 0.0962 from 656 to 486 nm, for an Abbe number of 26.3, which doesn't count, since the crystal absorbs at or near those wavelengths.", "Sunlight (AM1.5G) offers 14.6 mA/cm² above the band gap of 2.00 eV, of which a film 500 nm thick on a mirror, with no reflection at its front, absorbs 11.0 by direct transitions. With only the radiative loss of a perfect absorber with that gap, a film's efficiency would be 17.2%. That is as uncertain as the absorption near the edge.", "The shift exceeds the gap that it corrects, so the strength of the absorption near the edge is uncertain. Where that absorption is strong, the index is uncertain too, even at long wavelengths. In a magnet one shift for all transitions is crude, and those within an ion's own shell, which colour many such crystals, are missing. Its magnetic order, with its orbitals, has less symmetry than the given structure, and so adds to any difference between polarisations. Domains, or warmth, would average that part out. With Tl, spin–orbit coupling could lower the edge by anything from almost nothing to about 1.2 eV, and no value from this spectrum is corrected for that. If p, d or f levels of Tl form a band edge, spin–orbit coupling mixes them, which can brighten a weak or forbidden transition, though not one that parity forbids.", "The order of its spins splits polarisations that the given structure makes alike, so the spread of the onsets is unsure, and the birefringence may owe something to that order.", "The remaining notes are on the crystal's structure and ground state.", "In its magnetic order, a distortion shifts atoms by up to 0.01 Å, which is averaged out in the structure that is given.", "Without a U, the gap in r²SCAN of a compound with moments on an open d shell can be several times too narrow."]}, "run_times": {"this_property": ["HSE06 single point with band energies (18 atoms, 36 k-points, bands at 7 k-points, spin-polarised): 2.0 min on 16 vCPUs (Intel Xeon).", "r²SCAN single point with independent-particle optics (18 atoms, 180 k-points, 90-point k-mesh for the optics, 149 bands, k·p interpolation between the k-points, spin-polarised): 69 s on 16 vCPUs (Intel Xeon).", "r²SCAN single point with independent-particle optics (18 atoms, 180 k-points, 1 k-point for the optics, 43 empty bands, spin-polarised): 46 s on 16 vCPUs (Intel Xeon).", "Together these used 63 vCPU-minutes."]}}